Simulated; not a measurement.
{"formula": "Li2Al2Si3O10·2H2O", "space_group": "Fdd2", "property": "large polarons", "method": {"name": "r²SCAN, by Fröhlich's model and Feynman's solution of it, from the band masses, the Born charges and the vibrations at Γ", "program": "dft", "known_error": "In our tests on six simple semiconductors and halides, the electrons' coupling lay within 20% of the value that follows from measurements in five (listed by Devreese, arXiv:cond-mat/0004497) and was half of it in CuCl (whose measured phonon we took from memory), and holes, edges of d or f bands and compounds of Pb, Bi or Po weren't tested."}, "notes": ["Masses are in electron masses, at the polar phonons' energy from each band edge, and α is the Fröhlich coupling. The model leaves out short-range forces, which can trap a carrier whatever its α.", "The remaining notes are on the crystal's structure and ground state.", "The gap in r²SCAN is typically 20 to 30% too narrow, by our tests."], "structure": {"cell": {"a": 17.453, "b": 18.71, "c": 6.459}, "sites": [["Li", "16b", 0.0294, 0.2051, 0], ["Al", "16b", 0.0362, 0.4074, 0.266], ["H", "16b", 0.0311, 0.3473, 0.8466], ["H", "16b", 0.0908, 0.3043, 0.7181], ["Si", "8a", 0, 0, 0.3795], ["Si", "16b", 0.1035, 0.0334, 0.0099], ["O", "16b", 0.0083, 0.428, 0.0146], ["O", "16b", 0.0387, 0.3028, 0.7694], ["O", "16b", 0.0428, 0.0929, 0.9316], ["O", "16b", 0.0628, 0.3182, 0.2852], ["O", "16b", 0.0771, 0.0054, 0.2387], ["O", "16b", 0.1082, 0.4663, 0.3507]], "relaxed_in": "r²SCAN", "starting_structure": "a calculated one from the Open Quantum Materials Database"}, "values": {"electron_frohlich_coupling": 3.13, "electron_polaron_binding_meV": 216, "electron_polaron_mass_m_e": 1.0, "hole_frohlich_coupling": null, "hole_polaron_binding_meV": null, "hole_polaron_mass_m_e": null, "mean_longitudinal_polar_phonon_meV": 66}, "ground_state": {"method": "r²SCAN", "program": "dft", "energy_above_hull_meV_per_atom": 16, "magnetic_order": "none"}, "notes_on_the_results": {"notes": ["ε∞ is 2.26 and ε₀ is 6.08, and 1/ε∞ − 1/ε₀, as a mean over directions, is 0.277. The longitudinal polar modes that screen most lie between 19 and 140 meV. One mean stands for them only roughly.", "Electrons, at Γ: the conductivity mass is 0.54, and α uses ⟨√m⟩² = 0.54. Summed over the polar modes, α is 3.13, and with a mean phonon of 66 meV the length √(ħ/2mω) is 10.4 Å. The polaron is bound by 216 meV, and its mass is 1.0.", "Holes, at Γ: their bands are flat in some direction, so they have no mass, and the model doesn't apply."]}, "run_times": {"this_property": ["r²SCAN DFPT Γ-point phonons, permittivity and Born charges with their ground state (46 atoms, 24 k-points, further k-points of its own for the field's response): 5.0 min on 16 vCPUs (Intel Xeon).", "r²SCAN single point with band energies (46 atoms, 24 k-points, bands at 56 k-points): 28 s on 16 vCPUs (AMD EPYC).", "Together these used 88 vCPU-minutes."]}}